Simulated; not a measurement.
{"formula": "Gd2HfO5", "space_group": "Pnma", "property": "band gap and magnetic moments under pressure", "method": {"name": "r²SCAN, from cells of slightly less and more volume with the shape and atoms relaxed, at 0 K", "program": "dft", "known_error": "In our tests of r²SCAN on nine mostly stiff crystals without moments, the gap's dE/d ln V was on average 1.0 eV from the measured one and its dE/dP 7 meV per GPa, though a soft crystal's error per GPa can be many times that, and those tests say nothing of a magnet's slopes."}, "notes": ["The slopes leave out spin–orbit coupling, which can change them.", "The remaining notes are on the crystal's structure and ground state.", "The gap in r²SCAN is typically 20 to 30% too narrow, by our tests.", "r²SCAN can choose the wrong magnetic order, or give one to a crystal that really has none."], "caution": "The crystal's structure or ground state is in some doubt; see the notes after the results.", "values": {"gap_slope_with_pressure_meV_per_GPa": 12.6, "gap_slope_with_log_volume_eV": -1.62, "least_direct_gap_slope_with_log_volume_eV": -1.42, "log_moment_slope_with_log_volume": 0.02, "hydrostatic_bulk_modulus_GPa": 129}, "structure": {"cell": {"a": 10.725, "b": 3.777, "c": 11.619}, "sites": [["Gd", "4c", 0.1239, 0.25, 0.2257], ["Gd", "4c", 0.131, 0.25, 0.5606], ["Hf", "4c", 0.1657, 0.25, 0.8884], ["O", "4c", 0.2325, 0.25, 0.0522], ["O", "4c", 0.2472, 0.25, 0.7331], ["O", "4c", 0.2635, 0.25, 0.3905], ["O", "4c", 0.4902, 0.25, 0.6509], ["O", "4c", 0.4988, 0.25, 0.1049]], "relaxed_in": "r²SCAN", "starting_structure": "a calculated one from the Alexandria database"}, "ground_state": {"method": "r²SCAN", "program": "dft", "energy_above_hull_meV_per_atom": 49, "band_gap_eV": 4.34, "band_gap_with_spin_orbit_eV": 4.32, "magnetic_order": "antiferromagnetic", "kind_of_order_is_decided_in_this_method": false}, "notes_on_the_results": {"notes": ["With 2% less and more volume (steps of 0.02 in ln V), and the shape and atoms relaxed, in the same magnetic order, the pressure changes by +2.65 and −2.50 GPa, which is a bulk modulus of 129 GPa. Each 1% of volume changes a by 0.39%, b by 0.27% and c by 0.34%.", "The r²SCAN gap changes by +31 meV when squeezed and by −34 meV when stretched, so dE/d ln V is −1.62 eV and dE/dP is 12.6 meV per GPa.", "The least direct gap changes by +26 meV when squeezed and by −31 meV when stretched, so its dE/d ln V is −1.42 eV and its dE/dP is 11.0 meV per GPa.", "The integral of the spin density's size, which is 1.76 μB per atom, changes by −0.04% when squeezed and by +0.04% when stretched, so d ln m/d ln V is 0.02.", "The remaining notes are on the crystal's structure and ground state.", "The magnetic order is undecided, since the lowest states are too close to rank with confidence."]}, "run_times": {"this_property": ["r²SCAN relaxation in a fixed cell, 6 runs (32 atoms, 90 k-points, spin-polarised): from 1.9 min (3 steps) to 4.2 min (6 steps) on 16 vCPUs (AMD EPYC), summing to 17 min.", "r²SCAN single point with band energies, 3 runs (32 atoms, 90 k-points, bands at 25 k-points, spin-polarised): 60 to 78 s each on 16 vCPUs (AMD EPYC), summing to 3.6 min.", "Together these used 5.4 vCPU-hours."]}}